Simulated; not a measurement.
{"formula": "SrMg2CrH8", "space_group": "P-3m1", "property": "magnetic ground state among collinear orders", "method": {"name": "r²SCAN", "program": "dft", "known_error": "On metals of V to Ni other than oxides and halides in our tests, it told rightly whether a magnet has a net moment or is an antiferromagnet in 82 of 96, made strong magnets' net moments 14% too large on average, and gave moments to 13 of 22 that have no magnetic order. Its competing phases and elements may have used any of our builds. Put on one zero, their energies agreed within 0.13 meV per atom in nine of ten, but about one magnetic run in fifty ended in another state."}, "notes": ["The moments are spins alone, and a site's is that within a sphere whose radius is about 0.4 of its atom's shortest bond.", "r²SCAN can give a metal moments that are too large, or that the real one lacks, and can choose the wrong order.", "r²SCAN puts the magnetic metals Cr, Fe and Co too low in energy beside many of their compounds, so this crystal's energy above the hull may be too high."], "caution": "Some of these results are doubtful; see the notes after them.", "values": {"magnetic_order": "ferromagnetic", "kind_of_order_is_decided_in_this_method": false, "net_moment_μB_per_formula_unit": 2.0, "magnetisation_T": 0.19, "site_moments_μB": {"Cr": 1.39}, "spin_polarisation_at_fermi_level_percent": -100, "whole_band_gap_of_the_insulating_spin_eV": 3.03, "list_of_orders": [{"order": "parallel spins", "energy_meV_per_magnetic_atom": 0}, {"order": "spins opposed in none of the Cr–Cr pairs at 4.63 Å and all at 6.59 Å", "energy_meV_per_magnetic_atom": 1.4}, {"order": "spins opposed in 1/3 of the Cr–Cr pairs at 4.63 Å and all at 6.59 Å", "energy_meV_per_magnetic_atom": 17.5}, {"order": "spins opposed in 2/3 of the Cr–Cr pairs at 4.63 Å and all at 6.59 Å", "energy_meV_per_magnetic_atom": 64}]}, "structure": {"cell": {"a": 4.626, "c": 6.593}, "sites": [["Sr", "1a", 0, 0, 0], ["Mg", "2d", "1/3", "2/3", 0.3716], ["Cr", "1b", 0, 0, 0.5], ["H", "2d", "1/3", "2/3", 0.0836], ["H", "6i", 0.169, 0.831, 0.6488]], "relaxed_in": "r²SCAN", "starting_structure": "a calculated one, made by putting other elements into a structure from the Materials Project or the Crystallography Open Database and relaxing it with the learned potential PET-OMat"}, "ground_state": {"method": "r²SCAN", "program": "dft", "energy_above_hull_meV_per_atom": 37}, "notes_on_the_results": {"notes": ["By their coarse meshes of k-points, the list's energies can be several meV off.", "The polarisation is averaged over about 0.1 eV, and is negative since it favours the minority spin.", "The magnetic order is undecided, since the lowest states are too close to rank with confidence. One of them has opposed spins and no net moment, and the values are for another.", "This is the lowest state found from ten collinear starts. The list's distances and energies, per Cr, are from rougher runs with fewer k-points, on the structure relaxed from parallel spins. With the full k-points, and relaxed only where that promised a gain, the best other state lies 0.7 meV per Cr higher. The list leaves out further states, from +68 up.", "The ground state's Fermi level lies about 0.7 eV above a gap of about 1.1 eV, with 1 electron between them for every 12 atoms. It is a half-metal, with its gap in the majority spin."]}}